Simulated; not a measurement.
{"formula": "Nd2OSeF2", "space_group": "P6_3/m", "property": "band gap", "method": {"name": "HSE06, without phonons or spin–orbit coupling", "program": "our DFT code", "known_error": "In our tests on six semiconductors with 4f electrons in the core, HSE06's gap was narrower than the measured one, mostly an edge of absorption, by 0.35 eV on average and by up to 0.6."}, "notes": ["Real 4f levels can lie within the gap, and absorb light below it.", "The remaining notes are on the crystal's structure and ground state.", "Nd is calculated as trivalent, with its 4f electrons held in the core, so their moment and levels are left out. Its PAW file is pslibrary's, regenerated with an added f projector that was set by agreement with VASP."], "structure": {"cell": {"a": 13.825, "c": 3.89}, "sites": [["Nd", "6h", 0.0552, 0.289, 0.25], ["Nd", "6h", 0.1191, 0.6038, 0.25], ["O", "6h", 0.4272, 0.0149, 0.25], ["Se", "6h", 0.4861, 0.2813, 0.25], ["F", "6h", 0.0672, 0.7522, 0.25], ["F", "6h", 0.2097, 0.108, 0.25]], "relaxed_in": "r²SCAN", "starting_structure": "a calculated one from the Materials Project"}, "values": {"band_gap_eV": 3.67, "gap_type": "direct", "valence_top_at": "Γ", "conduction_bottom_at": "Γ", "least_direct_gap_eV": 3.67}, "ground_state": {"method": "r²SCAN", "program": "our DFT code", "energy_above_hull_meV_per_atom": 0, "band_gap_eV": 3.17, "magnetic_order_without_4f_moments": "none"}, "run_times": {"this_property": ["Our DFT code, HSE06 single point with band energies (36 atoms, 20 k-points, bands at 5 k-points): 6.9 min on 32 vCPUs (AMD EPYC)."]}}